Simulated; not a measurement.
{"formula": "LiCdPSe4", "space_group": "I-4", "property": "spin–orbit splittings at the band edges", "method": {"name": "r²SCAN with spin–orbit coupling", "program": "dft", "known_error": "In our tests on 11 semiconductors with no atom heavier than tellurium, r²SCAN's split-off energies were typically 5% under the measured ones (in Carrier and Wei, arXiv:cond-mat/0403409), while its gaps are usually too narrow, and its spin splittings have had only one test against measurement (Sakano et al., arXiv:1205.3005)."}, "notes": ["The bands, and so the gap, were made self-consistent with spin–orbit coupling, with no atom moved.", "Coordinates of k are in the reciprocal axes of the conventional cell.", "The remaining notes are on the crystal's structure and ground state.", "The gap in r²SCAN+rVV10 is typically 20 to 30% too narrow, by our tests."], "structure": {"cell": {"a": 6.206, "c": 9.603}, "sites": [["Li", "2a", 0, 0, 0], ["Cd", "2b", 0, 0, 0.5], ["P", "2c", 0, 0.5, 0.25], ["Se", "8g", 0.2127, 0.2708, 0.1394]], "relaxed_in": "r²SCAN+rVV10", "starting_structure": "a calculated one from the Open Quantum Materials Database"}, "values": {"r²SCAN_gap_without_the_coupling_eV": 2.12, "r²SCAN_gap_with_the_coupling_eV": 2.12, "valence_top_at": "zone-boundary point k = (0.5, 0.5, 0)", "conduction_bottom_at": "zone-boundary point k = (0, 0, 1)", "valence_spin_splitting_meV": 0, "valence_spin_splitting_coefficient_α_eV_Å": 0.09, "conduction_spin_splitting_meV": 0, "conduction_spin_splitting_coefficient_α_eV_Å": 0.06}, "ground_state": {"method": "r²SCAN+rVV10", "program": "dft", "energy_above_hull_meV_per_atom": 49, "magnetic_order": "none"}, "notes_on_the_results": {"notes": ["Without the coupling, neither edge is a threefold level that lies clear of the other bands, so no split-off energy is given.", "Spins at the valence edge: the band's two branches lie within 1 meV of each other. Near the zone-boundary point k = (0.5, 0.5, 0) they part by 2αk, with a linear coefficient α of 0.09 eV Å along [0 0 1], 0.06 roughly along [1 1 0], and next to nothing at right angles to both. The spins point towards the point or away from it, in a radial pattern, one way where k lies roughly along [1 0 0] and the other way where it lies across that. Their component along any one axis makes up at most 67% of their squared length, with each direction of k weighted by its splitting squared. Rashba's pattern makes up 11% of the spins' squared length, with the same weights.", "Spins at the conduction edge: the band's two branches lie within 1 meV of each other. Near the zone-boundary point k = (0, 0, 1) they part by 2αk, with a linear coefficient α of 0.06 eV Å across [0 0 1] and next to nothing along it. The spins turn the opposite way to k as k goes round the point, in Dresselhaus's pattern. Their component along any one axis makes up at most 50% of their squared length, with each direction of k weighted by its splitting squared. Rashba's pattern makes up 0% of the spins' squared length, with the same weights."]}, "run_times": {"this_property": ["r²SCAN single point, 2 runs (7 atoms): 6 s (4×4×4 k-mesh) and 14 s (6×6×6 k-mesh) on 4 vCPUs (Intel Xeon).", "r²SCAN single point with band energies, 3 runs (7 atoms, 4×4×4 k-mesh): from 6 s (bands at 9 k-points) to 21 s (bands at 18 k-points) on 4 vCPUs (Intel Xeon), summing to 40 s.", "r²SCAN+SOC single point with band energies (7 atoms, 4×4×4 k-mesh, with a search for the band edges over many further k-points): 27 s on 16 vCPUs (Intel Xeon).", "Together these used 11 vCPU-minutes."]}}